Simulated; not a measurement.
{"formula": "Sc3NiIr2", "space_group": "Cmmm", "property": "optical response and colour of a metal", "method": {"name": "r²SCAN", "program": "dft", "known_error": "In our tests on 21 metals, its reflectance near 633 nm missed the measured one by 4 percentage points in the median, but by 19 to 28 in copper, TiN and AuAl₂, and in an earlier test by 38 in VN."}, "notes": ["The spectrum is that of independent particles, without local fields or spin–orbit coupling. The free electrons' damping isn't calculated, but taken as 0.1 eV. The transitions between bands are smeared by 0.1 eV, and their lifetimes, which would smooth peaks and dips, are left out.", "A reflectance is a flat surface's at normal incidence, and the colour is that of its mirror reflection in daylight. They and ε are means over polarisations. The film is free-standing and has that mean ε, and the sunlight is AM1.5G. The sphere is far smaller than the wavelength, and a value for a range is a mean over photon energy. The dip is the lowest clear local minimum from 390 to 750 nm, and its place is only rough.", "The lowest plasmon is taken as the first energy at which ε₁ rises through zero with an ε₂ under 2, or under 5 if that zero is sharp. The strongest peak of energy loss can lie far higher. Over 8 eV ε₁ often grazes zero, so the plasmon can be many eV wide, and another zero could have counted. Its energy hasn't been tested against measurement."], "caution": "The crystal's structure or ground state is in some doubt; see the notes after the results.", "structure": {"cell": {"a": 4.549, "b": 13.641, "c": 3.157}, "sites": [["Sc", "2a", 0, 0, 0], ["Sc", "4i", 0, 0.3347, 0], ["Ni", "2c", 0.5, 0, 0.5], ["Ir", "4j", 0, 0.1659, 0.5]], "relaxed_in": "r²SCAN", "starting_structure": "a calculated one from the Alexandria database"}, "values": {"unscreened_plasma_energy_of_free_electrons_eV": 4.87, "least_unscreened_plasma_energy_over_polarisations_eV": 3.55, "polarisation_of_plasmon_and_onset": "along a", "lowest_plasmon_eV": 12.88, "interband_onset_eV": null, "reflectance_percent": {"450 nm": 33, "550 nm": 42, "633 nm": 54, "650 nm": 56}, "permittivity_at_633_nm": {"ε1": -4.6, "ε2": 10}, "dip_in_reflectance": {"wavelength_nm": 420, "reflectance_percent": 31}, "interband_ε2": {"0.5 eV": 97, "0.75 eV": 46, "1 eV": 32, "1.25 eV": 25, "1.5 eV": 18, "2 eV": 9.8, "3 eV": 7.7, "5 eV": 14}, "plasmonic_quality_−ε1/ε2_at_633_nm": 0.45, "colour_CIELAB": {"L*": 72, "a*": 7, "b*": 13, "C*": 15}, "sunlight_absorbed_by_an_opaque_piece_percent": 41, "daylight_through_a_10_nm_film_percent": 44, "width_of_hyperbolic_range_eV": 0.0, "absorption_of_a_small_sphere_in_water_um2_per_um3": {"400 to 700 nm": 21, "700 to 1350 nm": 5.6}, "mean_interband_ε2_from_800_to_2500_nm": 38}, "ground_state": {"method": "r²SCAN", "program": "dft", "energy_above_hull_meV_per_atom": 16, "magnetic_order": "none"}, "notes_on_the_results": {"notes": ["The free electrons' plasma energy is 4.87 eV (5.5 along a, 5.3 along b and 3.5 along c). The plasmon is given for light polarised along a, where the crystal conducts best. That polarisation's ε₁ first rises through zero at 2.28 eV, but with an ε₂ of 7.6 that is too damped to count as a plasmon. The lowest zero that is sharp, or has little loss, is the plasmon at 12.88 eV.", "Up to 8 eV, the mean ε₂ of the transitions between bands has a local peak of 17 at 4.3 eV. For light polarised along a, the ε₂ of the transitions between bands is already over 1 at 0.3 eV, the lowest energy that is looked at, so no onset is given. A clear window, in which it stays under 1 just above the plasmon, is looked for only where the plasmon lies under 5 eV.", "At 633 nm, depending on the polarisation, it reflects 52% along a, 52% along b and 57% along c, a contrast of 5 points.", "Between 0.5 and 5 eV, a small sphere of it in water absorbs with its most prominent peak at 2.30 eV, where its cross-section for each volume is 26 μm² per μm³ and ε is −0.09 + 7.7i for the polarisation that absorbs most. By 5 eV that cross-section has risen further, to 39. The sphere's plasmon needs ε₁ near −3.5 and a small ε₂.", "From 4.33 eV to 4.70 eV, ε₁ is negative for one polarisation and positive for another, and that is the widest of several such stretches. But to count as hyperbolic it has to be larger in size than ε₂ in both, and no such range is 0.05 eV wide. Within that stretch it comes nearest at 4.53 eV, where ε is 0.52 + 17i along a, 2.8 + 17i along b and −2.6 + 16i along c.", "The remaining notes are on the crystal's structure and ground state.", "Another structure of this formula, one built by analogy with a form of Sc₃NiPt₂, in space group P-3m1, lies 15 meV per atom below the crystal."]}, "run_times": {"this_property": ["r²SCAN single point with independent-particle optics (6 atoms, 640 k-points, 160-point k-mesh for the optics, 104 bands, k·p interpolation between the k-points): 53 s on 4 vCPUs (AMD EPYC)."]}}